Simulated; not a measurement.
{"formula": "CaCu2Sn", "space_group": "P6_3/mmc", "property": "relaxed structure and formation energy", "method": {"name": "r²SCAN", "program": "dft", "known_error": "On alloys and other crystals with few anions or none in our tests, it missed measured formation enthalpies by 0.05 eV per atom and volumes by 1.5% on average. Its competing phases and elements may have used any of our builds. Put on one zero, their energies agreed within 0.13 meV per atom in nine of ten, but about one magnetic run in fifty ended in another state."}, "notes": ["A learned potential took the relaxation's first steps, and DFT finished it. No distortion of lower symmetry was looked for, except any that an order of spins or orbitals brings, so the crystal may be unstable against one.", "The values with spin–orbit coupling rest on a further run, with no atom moved. All the others leave it out.", "The hull is built from a list of measured and predicted phases of these elements, in the same method. Most of those were relaxed by a learned potential and then loosely by DFT, which in a few left the potential's cell as it was.", "In our tests the cohesive energies of 22 transition metals missed by 0.4 eV per atom on average, and a compound carries its elements' errors in proportion.", "The states at the Fermi level are averaged over about 0.1 eV.", "The formation energy is relative to fcc Ca, fcc Cu and grey Sn.", "r²SCAN puts grey tin, the reference for Sn, about 0.1 eV per atom too far below white tin, the metal (against the real difference in Mehl et al., arXiv:2010.07168). So a metal's formation energy can be about 0.1 eV too high for each Sn atom, as our fit to measured intermetallics also finds, with a wide scatter. That changes its energy above the hull only where elemental Sn is a competing phase."], "structure": {"cell": {"a": 4.389, "c": 9.884}, "sites": [["Ca", "2c", "1/3", "2/3", 0.25], ["Cu", "4f", "1/3", "2/3", 0.5528], ["Sn", "2a", 0, 0, 0]], "relaxed_in": "r²SCAN", "before_relaxation": {"source": "a guess, made by putting other elements into a known structure and scaling its cell", "space_group": "P6_3/mmc", "cell": {"a": 4.318, "c": 10.422}, "sites": [["Ca", "2c", "1/3", "2/3", 0.25], ["Cu", "4f", "1/3", "2/3", 0.5457], ["Sn", "2a", 0, 0, 0]]}}, "values": {"formation_energy_eV_per_atom": -0.264, "energy_above_hull_meV_per_atom": 112, "cohesive_energy_eV_per_atom": 3.55, "band_gap_eV": 0.0, "states_at_fermi_level_per_eV_per_atom": 0.35, "unenhanced_sommerfeld_coefficient_mJ_per_K2_per_mol_of_atoms": 0.82, "density_g_per_cm3": 5.76, "volume_Å3_per_atom": 20.61, "magnetic_order": "none", "formation_energy_with_spin_orbit_eV_per_atom": -0.264, "band_gap_with_spin_orbit_eV": 0.0, "states_at_fermi_level_with_spin_orbit_per_eV_per_atom": 0.35, "dimensions_of_bonding": 3, "is_polar": false, "nearest_neighbours_Å": {"Cu–Sn": 2.59, "Ca–Cu": 2.99}, "neighbours": {"Ca": "8 Cu (2 at 2.99 and 6 at 3.20 Å) and 6 Sn at 3.54 Å", "Cu": "3 Sn at 2.59 Å, 3 Cu at 2.74 Å and 4 Ca (1 at 2.99 and 3 at 3.20 Å)", "Sn": "6 Cu at 2.59 Å and 6 Ca at 3.54 Å [distorted icosahedron]"}, "lowest_mixture_of_other_formulas": [{"formula": "Ca3CuSn3", "space_group": "C2/m", "share_of_atoms": 0.583, "formation_energy_eV_per_atom": -0.644, "structure_is_from": "Alexandria"}, {"formula": "Cu", "share_of_atoms": 0.417}], "energy_above_that_mixture_meV_per_atom": 112}, "notes_on_the_results": {"notes": ["Another structure of this formula, one built by analogy with a form of CaAu₂Sn, in space group Fm-3m, lies 56 meV per atom above the crystal.", "No lower state came from starting with parallel spins."]}, "run_times": {"relaxation_and_ground_state": ["The learned potential PET-MAD, first guess at the structure, which DFT may not use (8 atoms): 9 s on 4 vCPUs (AMD EPYC).", "r²SCAN single point, 5 runs (8 atoms): from 6 s (256 k-points, light settings) to 15 s (256 k-points, spin-polarised, light settings) on 4 vCPUs (AMD EPYC), summing to 46 s.", "r²SCAN relaxation (8 atoms, 324 k-points, 6 steps): 13 s on 4 vCPUs (AMD EPYC).", "r²SCAN relaxation (8 atoms, 605 k-points, 4 steps): 7 s on 16 vCPUs (AMD EPYC).", "r²SCAN single point with band energies (8 atoms, 324 k-points, bands at 128 k-points): 19 s on 4 vCPUs (AMD EPYC).", "r²SCAN single point with density of states (8 atoms, 147 k-points, 1,176-point k-mesh for the density of states): 13 s on 4 vCPUs (AMD EPYC).", "r²SCAN+SOC single point with density of states (8 atoms, 147 k-points, 1,176-point k-mesh for the density of states): 17 s on 16 vCPUs (AMD EPYC).", "Together these used 13 vCPU-minutes."]}}